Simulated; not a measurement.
{"formula": "Np(P2S6)2", "space_group": "I4_1/a", "property": "infrared spectrum", "method": {"name": "r²SCAN, from the harmonic vibrations at Γ and the Born charges, with those charges from Berry phases, and with the electronic permittivity in PBEsol+U (U = 4 eV on Np)", "program": "dft", "known_error": "In our tests of r²SCAN on 200 measured infrared and Raman lines of 41 crystals, half of the frequencies were within 1.6% and nine in ten within 7%, soft ones worst, but no intensity was compared with a measurement; none of those tests was on a magnet."}, "notes": ["By symmetry, the optical modes are 12Ag + 13Bg + 13Eg, seen in Raman spectra alone; 12Au + 12Eu, seen in infrared spectra alone; and 12Bu, seen in neither.", "Only a few kinds of bond are examined in naming a mode's motion, so it may also stretch others.", "The lines are at their harmonic, transverse frequencies. Stability away from Γ wasn't calculated. Intensities are areas, averaged over directions and for a mole of the formula as it's written. A relative one has the largest as 100, and is null where symmetry forbids the line. Brackets give the direction of the field that is absorbed. Only the main shares of the kinetic energy are given.", "The remaining notes are on the crystal's structure and ground state.", "A partly filled 5f shell has several states in r²SCAN, and a calculation can end in one that is up to 0.1 eV per atom above the lowest, with another gap and another ranking of the magnetic orders.", "The ground state's moments on neptunium are the spins alone, without the orbital moments that spin–orbit coupling brings. The real moments on neptunium, and their order, may be quite different, or they may vanish.", "r²SCAN puts the filled 5f levels of neptunium too high and the empty ones too low, so the real gap may be much wider than r²SCAN's.", "With spin–orbit coupling a gap in r²SCAN is usually too narrow, so it needn't be nearer the real one than the gap without.", "r²SCAN can choose the wrong magnetic order, or give one to a crystal that really has none."], "caution": "Some of these results are doubtful; see the notes after them.", "values": {"infrared_active_lines": 24, "strongest_line_cm-1": 546, "its_intensity_km_per_mol": 2129, "total_intensity_km_per_mol": 7764, "highest_polar_longitudinal_frequency_cm-1": 626, "lines": [{"frequency_cm-1": 36, "symmetry": "Eg", "relative_intensity": null, "raman_active": true, "kinetic_energy": "S 69%, Np 24%", "motion": "turns P₂S₆ groups"}, {"frequency_cm-1": 47, "symmetry": "Bu", "relative_intensity": null, "raman_active": false, "kinetic_energy": "S 75%, P 25%", "motion": "shifts P₂S₆ groups"}, {"frequency_cm-1": 58, "symmetry": "Au (∥ c)", "relative_intensity": 0, "raman_active": false, "kinetic_energy": "S 65%, P 23%", "motion": "shifts P₂S₆ groups"}, {"frequency_cm-1": 58, "symmetry": "Eu (⊥ c)", "relative_intensity": 0, "raman_active": false, "kinetic_energy": "S 77%, P 21%", "motion": "shifts P₂S₆ groups"}, {"frequency_cm-1": 63, "symmetry": "Ag", "relative_intensity": null, "raman_active": true, "kinetic_energy": "S 96%", "motion": "turns P₂S₆ groups"}, {"frequency_cm-1": 64, "symmetry": "Bg", "relative_intensity": null, "raman_active": true, "kinetic_energy": "S 87%", "motion": "turns P₂S₆ groups"}, {"frequency_cm-1": 67, "symmetry": "Eg", "relative_intensity": null, "raman_active": true, "kinetic_energy": "S 78%, Np 20%", "motion": "turns P₂S₆ groups"}, {"frequency_cm-1": 78, "symmetry": "Eu (⊥ c)", "relative_intensity": 0, "raman_active": false, "kinetic_energy": "S 53%, Np 28%, P 19%", "motion": "shifts P₂S₆ groups"}, {"frequency_cm-1": 80, "symmetry": "Bg", "relative_intensity": null, "raman_active": true, "kinetic_energy": "Np 52%, S 42%"}, {"frequency_cm-1": 81, "symmetry": "Eg", "relative_intensity": null, "raman_active": true, "kinetic_energy": "S 63%, Np 26%", "motion": "turns P₂S₆ groups"}, {"frequency_cm-1": 81, "symmetry": "Au (∥ c)", "relative_intensity": 0, "raman_active": false, "kinetic_energy": "S 72%, P 25%", "motion": "shifts P₂S₆ groups"}, {"frequency_cm-1": 94, "symmetry": "Bu", "relative_intensity": null, "raman_active": false, "kinetic_energy": "S 77%, P 23%", "motion": "shifts P₂S₆ groups"}, {"frequency_cm-1": 94, "symmetry": "Bg", "relative_intensity": null, "raman_active": true, "kinetic_energy": "S 63%, Np 26%", "motion": "turns P₂S₆ groups"}, {"frequency_cm-1": 101, "symmetry": "Eu (⊥ c)", "relative_intensity": 1, "raman_active": false, "kinetic_energy": "S 84%", "motion": "bends P₂S₆ groups"}, {"frequency_cm-1": 111, "symmetry": "Bu", "relative_intensity": null, "raman_active": false, "kinetic_energy": "S 87%", "motion": "bends P₂S₆ groups"}, {"frequency_cm-1": 111, "symmetry": "Ag", "relative_intensity": null, "raman_active": true, "kinetic_energy": "S 89%", "motion": "turns P₂S₆ groups"}, {"frequency_cm-1": 112, "symmetry": "Bg", "relative_intensity": null, "raman_active": true, "kinetic_energy": "S 77%, P 17%", "motion": "turns P₂S₆ groups"}, {"frequency_cm-1": 121, "symmetry": "Au (∥ c)", "relative_intensity": 5, "raman_active": false, "kinetic_energy": "S 81%, Np 16%", "motion": "bends P₂S₆ groups"}, {"frequency_cm-1": 125, "symmetry": "Eu (⊥ c)", "relative_intensity": 2, "raman_active": false, "kinetic_energy": "S 79%, P 16%", "motion": "shifts P₂S₆ groups"}, {"frequency_cm-1": 127, "symmetry": "Eg", "relative_intensity": null, "raman_active": true, "kinetic_energy": "S 58%, P 22%, Np 20%"}, {"frequency_cm-1": 130, "symmetry": "Au (∥ c)", "relative_intensity": 13, "raman_active": false, "kinetic_energy": "S 56%, Np 35%"}, {"frequency_cm-1": 131, "symmetry": "Ag", "relative_intensity": null, "raman_active": true, "kinetic_energy": "S 73%, P 27%", "motion": "turns P₂S₆ groups"}, {"frequency_cm-1": 139, "symmetry": "Eg", "relative_intensity": null, "raman_active": true, "kinetic_energy": "S 95%", "motion": "bends P₂S₆ groups"}, {"frequency_cm-1": 145, "symmetry": "Bu", "relative_intensity": null, "raman_active": false, "kinetic_energy": "S 73%, P 27%", "motion": "shifts P₂S₆ groups"}, {"frequency_cm-1": 148, "symmetry": "Ag", "relative_intensity": null, "raman_active": true, "kinetic_energy": "S 96%", "motion": "bends P₂S₆ groups"}, {"frequency_cm-1": 155, "symmetry": "Bg", "relative_intensity": null, "raman_active": true, "kinetic_energy": "S 93%", "motion": "bends P₂S₆ groups"}, {"frequency_cm-1": 156, "symmetry": "Au (∥ c)", "relative_intensity": 0, "raman_active": false, "kinetic_energy": "S 90%", "motion": "bends P₂S₆ groups"}, {"frequency_cm-1": 160, "symmetry": "Eu (⊥ c)", "relative_intensity": 3, "raman_active": false, "kinetic_energy": "S 72%, Np 17%", "motion": "bends P₂S₆ groups"}, {"frequency_cm-1": 163, "symmetry": "Bu", "relative_intensity": null, "raman_active": false, "kinetic_energy": "S 92%", "motion": "bends P₂S₆ groups"}, {"frequency_cm-1": 182, "symmetry": "Eu (⊥ c)", "relative_intensity": 2, "raman_active": false, "kinetic_energy": "S 88%", "motion": "bends P₂S₆ groups"}, {"frequency_cm-1": 186, "symmetry": "Bu", "relative_intensity": null, "raman_active": false, "kinetic_energy": "S 91%", "motion": "bends P₂S₆ groups"}, {"frequency_cm-1": 188, "symmetry": "Au (∥ c)", "relative_intensity": 0, "raman_active": false, "kinetic_energy": "S 90%", "motion": "bends P₂S₆ groups"}, {"frequency_cm-1": 217, "symmetry": "Eg", "relative_intensity": null, "raman_active": true, "kinetic_energy": "S 89%", "motion": "bends P₂S₆ groups"}, {"frequency_cm-1": 218, "symmetry": "Bg", "relative_intensity": null, "raman_active": true, "kinetic_energy": "S 85%", "motion": "bends P₂S₆ groups"}, {"frequency_cm-1": 227, "symmetry": "Ag", "relative_intensity": null, "raman_active": true, "kinetic_energy": "S 88%", "motion": "bends P₂S₆ groups"}, {"frequency_cm-1": 231, "symmetry": "Eg", "relative_intensity": null, "raman_active": true, "kinetic_energy": "S 75%, P 23%", "motion": "bends P₂S₆ groups"}, {"frequency_cm-1": 232, "symmetry": "Bg", "relative_intensity": null, "raman_active": true, "kinetic_energy": "S 77%, P 22%", "motion": "bends P₂S₆ groups"}, {"frequency_cm-1": 233, "symmetry": "Ag", "relative_intensity": null, "raman_active": true, "kinetic_energy": "S 78%, P 22%", "motion": "bends P₂S₆ groups"}, {"frequency_cm-1": 246, "symmetry": "Bu", "relative_intensity": null, "raman_active": false, "kinetic_energy": "S 92%", "motion": "bends P₂S₆ groups"}, {"frequency_cm-1": 249, "symmetry": "Bg", "relative_intensity": null, "raman_active": true, "kinetic_energy": "S 82%, P 18%", "motion": "bends P₂S₆ groups"}, {"frequency_cm-1": 250, "symmetry": "Eu (⊥ c)", "relative_intensity": 18, "raman_active": false, "kinetic_energy": "S 88%", "motion": "bends P₂S₆ groups"}, {"frequency_cm-1": 250, "symmetry": "Eg", "relative_intensity": null, "raman_active": true, "kinetic_energy": "S 79%, P 17%", "motion": "bends P₂S₆ groups"}, {"frequency_cm-1": 251, "symmetry": "Ag", "relative_intensity": null, "raman_active": true, "kinetic_energy": "S 82%, P 18%", "motion": "bends P₂S₆ groups"}, {"frequency_cm-1": 254, "symmetry": "Eu (⊥ c)", "relative_intensity": 15, "raman_active": false, "kinetic_energy": "S 89%", "motion": "bends P₂S₆ groups"}, {"frequency_cm-1": 254, "symmetry": "Au (∥ c)", "relative_intensity": 30, "raman_active": false, "kinetic_energy": "S 88%", "motion": "bends P₂S₆ groups"}, {"frequency_cm-1": 258, "symmetry": "Au (∥ c)", "relative_intensity": 10, "raman_active": false, "kinetic_energy": "S 90%", "motion": "bends P₂S₆ groups"}, {"frequency_cm-1": 280, "symmetry": "Bu", "relative_intensity": null, "raman_active": false, "kinetic_energy": "S 97%", "motion": "bends P₂S₆ groups"}, {"frequency_cm-1": 313, "symmetry": "Bg", "relative_intensity": null, "raman_active": true, "kinetic_energy": "S 70%, P 30%", "motion": "bends P₂S₆ groups"}, {"frequency_cm-1": 318, "symmetry": "Eg", "relative_intensity": null, "raman_active": true, "kinetic_energy": "S 72%, P 28%", "motion": "bends P₂S₆ groups"}, {"frequency_cm-1": 328, "symmetry": "Ag", "relative_intensity": null, "raman_active": true, "kinetic_energy": "S 77%, P 23%", "motion": "bends P₂S₆ groups"}, {"frequency_cm-1": 377, "symmetry": "Ag", "relative_intensity": null, "raman_active": true, "kinetic_energy": "P 53%, S 47%", "motion": "stretches P–S antisymmetrically"}, {"frequency_cm-1": 377, "symmetry": "Eg", "relative_intensity": null, "raman_active": true, "kinetic_energy": "P 53%, S 47%", "motion": "stretches P–S antisymmetrically"}, {"frequency_cm-1": 379, "symmetry": "Bg", "relative_intensity": null, "raman_active": true, "kinetic_energy": "P 53%, S 47%", "motion": "stretches P–S antisymmetrically"}, {"frequency_cm-1": 385, "symmetry": "Eu (⊥ c)", "relative_intensity": 23, "raman_active": false, "kinetic_energy": "S 86%", "motion": "stretches P–S"}, {"frequency_cm-1": 385, "symmetry": "Au (∥ c)", "relative_intensity": 22, "raman_active": false, "kinetic_energy": "S 87%", "motion": "stretches P–S"}, {"frequency_cm-1": 392, "symmetry": "Bu", "relative_intensity": null, "raman_active": false, "kinetic_energy": "S 88%", "motion": "stretches P–S"}, {"frequency_cm-1": 425, "symmetry": "Ag", "relative_intensity": null, "raman_active": true, "kinetic_energy": "S 99%", "motion": "stretches P–S symmetrically"}, {"frequency_cm-1": 426, "symmetry": "Eg", "relative_intensity": null, "raman_active": true, "kinetic_energy": "S 99%", "motion": "stretches P–S symmetrically"}, {"frequency_cm-1": 427, "symmetry": "Bg", "relative_intensity": null, "raman_active": true, "kinetic_energy": "S 99%", "motion": "stretches P–S symmetrically"}, {"frequency_cm-1": 541, "symmetry": "Eu (⊥ c)", "relative_intensity": 13, "raman_active": false, "kinetic_energy": "P 55%, S 45%", "motion": "stretches P–S"}, {"frequency_cm-1": 541, "symmetry": "Au (∥ c)", "relative_intensity": 3, "raman_active": false, "kinetic_energy": "P 60%, S 40%", "motion": "stretches P–S"}, {"frequency_cm-1": 544, "symmetry": "Bu", "relative_intensity": null, "raman_active": false, "kinetic_energy": "P 60%, S 40%", "motion": "stretches P–S"}, {"frequency_cm-1": 545, "symmetry": "Eu (⊥ c)", "relative_intensity": 81, "raman_active": false, "kinetic_energy": "P 54%, S 46%", "motion": "stretches P–S"}, {"frequency_cm-1": 546, "symmetry": "Au (∥ c)", "relative_intensity": 100, "raman_active": false, "kinetic_energy": "P 51%, S 49%", "motion": "stretches P–S"}, {"frequency_cm-1": 566, "symmetry": "Bu", "relative_intensity": null, "raman_active": false, "kinetic_energy": "P 54%, S 46%", "motion": "stretches P–S"}, {"frequency_cm-1": 604, "symmetry": "Bg", "relative_intensity": null, "raman_active": true, "kinetic_energy": "P 62%, S 38%", "motion": "stretches P–S symmetrically"}, {"frequency_cm-1": 609, "symmetry": "Ag", "relative_intensity": null, "raman_active": true, "kinetic_energy": "P 60%, S 40%", "motion": "stretches P–S antisymmetrically"}, {"frequency_cm-1": 610, "symmetry": "Eg", "relative_intensity": null, "raman_active": true, "kinetic_energy": "P 63%, S 37%", "motion": "stretches P–S symmetrically"}, {"frequency_cm-1": 614, "symmetry": "Bu", "relative_intensity": null, "raman_active": false, "kinetic_energy": "P 60%, S 40%", "motion": "stretches P–S antisymmetrically"}, {"frequency_cm-1": 619, "symmetry": "Eu (⊥ c)", "relative_intensity": 22, "raman_active": false, "kinetic_energy": "P 60%, S 40%", "motion": "stretches P–S antisymmetrically"}, {"frequency_cm-1": 619, "symmetry": "Ag", "relative_intensity": null, "raman_active": true, "kinetic_energy": "P 65%, S 35%", "motion": "stretches P–S symmetrically"}, {"frequency_cm-1": 621, "symmetry": "Bg", "relative_intensity": null, "raman_active": true, "kinetic_energy": "P 61%, S 39%", "motion": "stretches P–S"}, {"frequency_cm-1": 622, "symmetry": "Eg", "relative_intensity": null, "raman_active": true, "kinetic_energy": "P 60%, S 39%", "motion": "stretches P–S antisymmetrically"}, {"frequency_cm-1": 625, "symmetry": "Au (∥ c)", "relative_intensity": 2, "raman_active": false, "kinetic_energy": "P 59%, S 41%", "motion": "stretches P–S antisymmetrically"}]}, "structure": {"origin_choice": 2, "cell": {"a": 13.167, "c": 9.862}, "sites": [["Np", "4a", 0, 0.25, 0.125], ["P", "16f", 0.0063, 0.0662, 0.3807], ["S", "16f", 0.0635, 0.4194, 0.5745], ["S", "16f", 0.0833, 0.3665, 0.9034], ["S", "16f", 0.0919, 0.4282, 0.2267]], "relaxed_in": "r²SCAN", "starting_structure": "a measured one from the Crystallography Open Database"}, "ground_state": {"method": "r²SCAN", "program": "dft", "energy_above_hull_meV_per_atom": 0, "magnetic_order": "ferromagnetic", "kind_of_order_is_decided_in_this_method": false}, "notes_on_the_results": {"notes": ["HSE06 gave no electronic permittivity. One of its runs stopped before its end. So PBEsol stood in for HSE06, with a U of 4 eV on Np. In our tests PBEsol+U's value was 8 to 34% above HSE06's in seven magnets, and 81% in one with a narrow gap, so it doesn't compare well with another crystal's in HSE06.", "The second strongest line, at 545 cm⁻¹, is 81% as strong as the strongest, so a small error could make them change places.", "The Born charges, as means over directions and each element's atoms, are 4.40 for Np, 2.80 for P and −1.30 for S. A line's dipole needn't follow from the mean Born charges, since their principal values run from 3.46 to 6.29 for Np, from 0.96 to 5.63 for P and from −2.81 to −0.20 for S.", "Spin–orbit coupling more than halves the gap in r²SCAN, so these values, which leave it out, may be far off.", "The remaining notes are on the crystal's structure and ground state.", "Its volume ends 6% larger than in the measured structure from which it began, which is beyond the usual error.", "The magnetic order is undecided, since the lowest states are too close to rank with confidence. The spins lie 7.0 Å or more apart and hardly couple, so they would be paramagnetic at all but the lowest temperatures."]}, "run_times": {"this_property": ["r²SCAN finite-difference Γ-point phonons with their ground state (34 atoms, 32 k-points, spin-polarised): 28 min on 16 vCPUs (Intel Xeon).", "r²SCAN single point with Berry-phase polarisation, 27 runs (34 atoms, 4×4×4 k-mesh, spin-polarised): 3.9 to 16 min each on 16 vCPUs (Intel Xeon), summing to 5.1 h.", "HSE06 single point (34 atoms, 3×3×3 k-mesh, spin-polarised): 18 min on 16 vCPUs (Intel Xeon).", "HSE06 DFPT permittivity and Born charges with their ground state, unfinished (34 atoms, 3×3×3 k-mesh, spin-polarised): 10 h on 32 vCPUs (Intel Xeon).", "PBEsol+U single point, 3 runs (34 atoms, spin-polarised): from 30 s (3×3×3 k-mesh) to 53 s (45 k-points) on 16 vCPUs, summing to 1.9 min.", "PBEsol+U search for the lowest filling of the orbitals (34 atoms, 2×2×2 k-mesh, spin-polarised, light settings): 4.2 min on 4 vCPUs (AMD EPYC).", "PBEsol+U single point with band energies, 2 runs (34 atoms, 45 k-points, spin-polarised): 96 s (bands at 29 k-points) and 1.8 min (bands at 43 k-points) on 16 vCPUs (Intel Xeon).", "PBEsol+U DFPT permittivity and Born charges with their ground state (34 atoms, 32 k-points, 192-point k-mesh for the field's response in a reduced basis, spin-polarised): 15 min on 32 vCPUs (Intel Xeon).", "Together these used 424 vCPU-hours."]}}